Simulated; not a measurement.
{"formula": "CaBi2O4", "space_group": "C2/m", "property": "relaxed structure and formation energy", "method": {"name": "r²SCAN", "program": "dft", "known_error": "On oxides and halides in our tests, it missed measured formation enthalpies by 0.07 eV per atom and volumes by 1% on average. Its competing phases and elements may have used any of our builds. Put on one zero, their energies agreed within 0.13 meV per atom in nine of ten, but about one magnetic run in fifty ended in another state."}, "notes": ["A learned potential took the relaxation's first steps, and DFT finished it. No distortion of lower symmetry was looked for, except any that an order of spins or orbitals brings, so the crystal may be unstable against one.", "The values with spin–orbit coupling rest on a further run, with no atom moved. All the others leave it out. In our tests on four compounds of Pb, formation energies lay 0.12 eV per atom below measured enthalpies on average without the coupling, and 0.03 below with it.", "The hull is built from a list of measured and predicted phases of these elements, in the same method. Most of those were relaxed by a learned potential and then loosely by DFT, which in a few left the potential's cell as it was.", "Without spin–orbit coupling, which lowers free atoms of Tl, Pb, Bi and Po, the cohesive energy is too high.", "A label such as O1 counts that element's sites, in the structure's order.", "The formation energy is relative to fcc Ca, rhombohedral Bi and O₂ molecules."], "caution": "Some of these results are doubtful; see the notes after them.", "values": {"formation_energy_eV_per_atom": -1.848, "energy_above_hull_meV_per_atom": 27, "cohesive_energy_eV_per_atom": 4.42, "band_gap_eV": 2.24, "gap_is_direct": false, "least_direct_gap_eV": 2.48, "density_g_per_cm3": 7.15, "volume_Å3_per_atom": 17.33, "magnetic_order": "none", "formation_energy_with_spin_orbit_eV_per_atom": -1.729, "band_gap_with_spin_orbit_eV": 2.17, "least_direct_gap_with_spin_orbit_eV": 2.42, "dimensions_of_bonding": 3, "is_polar": false, "nearest_neighbours_Å": {"Bi–O": 2.14, "Ca–O": 2.33}, "neighbours": {"Ca": "6 O (2 at 2.33 and 4 at 2.39 Å) [CaO₆ octahedron, angles 75 to 105°]", "Bi": "6 O (3 at 2.14 to 2.21 and 3 at 2.59 to 2.70 Å)", "O1": "3 Bi (2 at 2.21 and 1 at 2.59 Å) and 1 Ca at 2.33 Å", "O2": "3 Bi (1 at 2.14 and 2 at 2.70 Å) and 2 Ca at 2.39 Å"}, "shortest_distances_of_other_pairs_Å": {"Ca–Bi": 3.5, "Ca–Ca": 3.52, "Bi–Bi": 3.52}, "lowest_mixture_of_other_formulas": [{"formula": "Ca4Bi6O13", "space_group": "Amm2", "share_of_atoms": 0.821, "formation_energy_eV_per_atom": -1.988, "structure_is_from": "the Materials Project"}, {"formula": "Bi2O3", "space_group": "P2_1/c", "share_of_atoms": 0.179, "formation_energy_eV_per_atom": -1.284, "structure_is_from": "the Materials Project"}], "energy_above_that_mixture_meV_per_atom": 14}, "structure": {"cell": {"a": 11.241, "b": 3.519, "c": 6.653, "beta": 112.82}, "sites": [["Ca", "2a", 0, 0, 0], ["Bi", "4i", 0.2131, 0, 0.7294], ["O", "4i", 0.1831, 0, 0.3236], ["O", "4i", 0.368, 0, 0.0434]], "relaxed_in": "r²SCAN", "before_relaxation": {"source": "a calculated one from the Alexandria database", "space_group": "C2/m", "cell": {"a": 11.451, "b": 3.542, "c": 6.662, "beta": 111.19}, "sites": [["Ca", "2a", 0, 0, 0], ["Bi", "4i", 0.2187, 0, 0.7344], ["O", "4i", 0.1757, 0, 0.3229], ["O", "4i", 0.3699, 0, 0.0515]]}}, "notes_on_the_results": {"notes": ["Through its 6 O, Ca shares edges with 2 Ca and 6 Bi, and corners with 6 Bi. Through its 6 O, Bi shares edges with 3 Ca and 6 Bi, and corners with 3 Ca.", "The crystal lies 27 meV per atom above another structure of this formula, one from the Materials Project in space group C2/c. That structure has a formation energy of −1.875 eV per atom and 17.6 Å³ per atom, and is listed with 56 atoms in its primitive cell. On its own mesh of k-points, that structure's gap is 3.0 eV in r²SCAN. The Materials Project or the COD lists a sample in that space group.", "No moments survive from a start with parallel spins.", "The band gap is indirect, from a point near k = (0.3, 0, −0.17) to the zone-boundary point k = (1, 0, 0). The least direct gap lies at the zone-boundary point k = (1, 0, 0). Here k is in the reciprocal axes of the conventional cell.", "Without spin–orbit coupling, a wide gap in r²SCAN of an oxide of Bi is typically within about 10% of the measured edge of absorption."]}, "run_times": {"relaxation_and_ground_state": ["The learned potential PET-MAD, first guess at the structure, which DFT may not use (7 atoms): 17 s on 4 vCPUs (AMD EPYC).", "r²SCAN single point, 3 runs (7 atoms): from 4 s (60 k-points) to 10 s (384 k-points) on 4 vCPUs (AMD EPYC), summing to 20 s.", "r²SCAN relaxation (7 atoms, 80 k-points, 9 steps): 9 s on 4 vCPUs (AMD EPYC).", "r²SCAN single point with band energies, 3 runs (7 atoms, 80 k-points): from 4 s (bands at 10 k-points) to 8 s (bands at 140 k-points) on 4 vCPUs (AMD EPYC), summing to 18 s.", "r²SCAN+SOC single point with band energies (7 atoms, 60 k-points, bands at 13 k-points): 8 s on 4 vCPUs (AMD EPYC).", "Together these used 4.8 vCPU-minutes."]}}